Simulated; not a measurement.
{"material": "amorphous Al₅₃Ti₄₇ oxide", "family": "amorphous high-κ oxides", "design": {"base": "Al", "second": "Ti", "second_percent": 47, "third": null, "third_percent": 0, "fourth": null, "fourth_percent": 0, "nitrogen": 0}, "nominal_atomic_percent": {"Al": 19.38, "O": 63.44, "Ti": 17.18}, "method": "The learned potential PET-MAD-S 1.6 cooled 6 melts of about 101 atoms (starting temperature 2900 to 3500 K) at 64 to 76 K/ps, with its pressure corrected to DFT's, to 45% of their starting temperature, and then to 300 K in a few ps. r²SCAN+rVV10 then relaxed each glass's atoms and volume at 0 K. Springs kept the hot anions from pairing. So fast a quench leaves more disorder than a real glass has, and the composition may really crystallise or unmix. VASP then calculated the cells in r²SCAN+rVV10 at one k-point, without spin. A cell counts as relaxed if no force is over 0.15 eV/Å. A learned potential proposes how the ions follow a strain or a field, and directions in which it slides are pinned. That can leave one cell's modulus a fifth too high. The moduli are Voigt's averages, an upper bound. Neighbours are counted within 1.32 times the cation's usual distance to its three nearest anions, and their means are over the cations. The mean bond length averages each kind of bond's median. The formation energy is from the elements' crystals and molecules, whose runs had their own cutoff and k-meshes, with no correction. The electrons' responses are plain r²SCAN's. The spectrum is of independent electrons on a finer mesh, with the empty bands raised by HSE06's shift. Tauc's line is fitted where α is 30,000 to 200,000 per cm, and no gap is given where it ends well below the cells' lowest transitions. The index is at 633 nm, from ε∞ in a finite field, with that spectrum's dispersion.", "check_against_measurements": {"summary": "Against measurements on dense films and bulk glasses of oxides and oxynitrides, this method's mean error, and its root-mean-square error in a change, were: density 1% low and 5% (45 cases); Young's modulus 18% low and 21% (29 cases); index 1% high and 3% (34 cases); dielectric constant κ 3% low and 37% (76 cases); Tauc gap 13% low and 23% (31 cases, and 1 with no value). Over amorphous materials of all sorts, they were 1% high and 2% for 50 bond lengths, and 1% high and 13% for 53 coordination numbers. No formation energy or thermal conductivity was compared.", "properties": {"density": {"bar": "met", "least_change_taken_as_resolved": "12%"}, "Young's modulus": {"bar": "missed, with an error in a change of 21% (23% among films), against a bar of 11% and 64% for predicting no change", "least_change_taken_as_resolved": "26%"}, "refractive index": {"bar": "missed, with an error in a change of 4.1% among films, against a bar of 3.5% and 19% for predicting no change", "least_change_taken_as_resolved": "7%"}, "dielectric constant κ": {"bar": "missed, with an error in a change of 37% (45% among films), against a bar of 15% and 90% for predicting no change", "least_change_taken_as_resolved": "57%"}, "Tauc gap": {"bar": "missed, with an error in a change of 23%, against a bar of 9% and 39% for predicting no change", "least_change_taken_as_resolved": "26%"}, "mean bond length": {"bar": "missed, with an error in a change of 2.7% among films, against a bar of 2% and 22% for predicting no change", "least_change_taken_as_resolved": "4%"}, "mean coordination number": {"bar": "missed, with an error in a change of 13% (15% among films), against a bar of 10% and 69% for predicting no change", "least_change_taken_as_resolved": "17%"}}}, "density_g_per_cm3": {"mean": 3.532, "standard_error": 0.017, "cells": 6}, "youngs_modulus_gpa": {"mean": 137.392, "standard_error": 3.459, "cells": 6}, "refractive_index": {"mean": 2.041, "standard_error": 0.007, "cells": 4}, "static_dielectric_constant": {"mean": 16.806, "standard_error": 0.831, "cells": 4}, "tauc_gap_ev": {"mean": 4.201, "standard_error": 0.054, "cells": 4}, "mean_coordination": {"mean": 5.09, "standard_error": 0.031, "cells": 6}, "mean_bond_length_angstrom": {"mean": 1.879, "standard_error": 0.002, "cells": 6}, "formation_energy_ev_per_atom": {"mean": -3.253, "standard_error": 0.002, "cells": 6}, "reuss_lower_bound_on_youngs_modulus_gpa": 126.777, "neighbours": {"Al": {"O": {"number": 4.72, "median_distance_angstrom": 1.815}}, "O": {"Al": {"number": 1.447, "median_distance_angstrom": 1.815}, "Ti": {"number": 1.488, "median_distance_angstrom": 1.942}}, "Ti": {"O": {"number": 5.51, "median_distance_angstrom": 1.942}}}, "spectrum": {"note": "Near and below the gap it includes the defect states that so fast a quench leaves.", "photon_energy_ev": [3.2, 3.7, 4.2, 4.7, 5.2, 5.7, 6.2, 6.7, 7.2], "epsilon_2": [0.0, 0.0, 0.04, 0.579, 2.013, 3.655, 4.028, 3.935, 3.754]}, "notes_on_the_results": {"remarks": ["HSE06's highest filled and lowest empty levels at Γ, which may be a defect's, lie 4.34, 4.01, 4.13, 4.23 eV apart in the cells. It puts the six levels on each side of the gap 1.25 eV further apart, on average, than r²SCAN does.", "Tauc's line is fitted to the cells' mean r²SCAN spectrum of independent electrons, raised by that much, where α is 30,000 to 200,000 cm⁻¹. α first reaches 10,000 cm⁻¹ at 4.40 eV and 100,000 cm⁻¹ at 4.90 eV.", "The cells' own indices are 2.040, 2.060, 2.037, 2.027, and those cells' mean density is 3.550 g/cm³."]}, "run_times": ["melt and quench on the learned potential PET-MAD-S 1.6 (with VASP's single points, to correct its pressure), 6 runs (96 to 104 atoms): 3,215 to 8,626 s each on 4 vCPUs (AMD EPYC, Intel Xeon).", "r²SCAN+rVV10 relaxation in VASP, 6 runs (96 to 104 atoms): 420 to 1,462 s each on 16 vCPUs (AMD EPYC, Intel Xeon).", "r²SCAN response to a field in VASP, 4 runs (101 to 104 atoms): 1,082 to 2,287 s each on 16 vCPUs (AMD EPYC).", "r²SCAN+rVV10 force constants in VASP, 4 runs (101 to 104 atoms): 556 to 1,170 s each on 16 vCPUs (AMD EPYC).", "r²SCAN+rVV10 elastic constants in VASP, 6 runs (96 to 104 atoms): 766 to 1,223 s each on 16 vCPUs (AMD EPYC, Intel Xeon).", "HSE06 levels in VASP, 4 runs (101 to 104 atoms): 155 to 272 s each on 16 vCPUs (AMD EPYC, Intel Xeon).", "r²SCAN optical spectrum in VASP, 4 runs (101 to 104 atoms): 462 to 863 s each on 16 vCPUs (AMD EPYC, Intel Xeon)."]}